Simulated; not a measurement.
{"formula": "RhIrO4", "space_group": "Cmmm", "property": "a calculation that gave no result", "of": {"calculation": "magnetocrystalline anisotropy", "settings": {"functional": "r2SCAN", "self-consistent": false}}, "method": {"name": "magnetocrystalline anisotropy, for the crystal as relaxed in r²SCAN", "program": "dft"}, "notes": ["The remaining notes are on the crystal's structure and ground state.", "Without a U, r²SCAN can turn an insulating oxide or halide with moments into a metal.", "r²SCAN can give a metal moments that are too large, or that the real one lacks, and can choose the wrong order."], "caution": "The crystal's structure or ground state is in some doubt; see the notes after the results.", "structure": {"cell": {"a": 6.323, "b": 6.377, "c": 3.127}, "sites": [["Rh", "2a", 0, 0, 0], ["Ir", "2c", 0.5, 0, 0.5], ["O", "4h", 0.1956, 0, 0.5], ["O", "4i", 0, 0.31, 0]], "relaxed_in": "r²SCAN", "starting_structure": "a calculated one from the Open Quantum Materials Database"}, "ground_state": {"method": "r²SCAN", "program": "dft", "energy_above_hull_meV_per_atom": 0, "magnetic_order": "antiferromagnetic", "kind_of_order_is_decided_in_this_method": false}, "notes_on_the_results": {"notes": ["The anisotropy is not settled, since the spins' response to spin–orbit coupling could not be solved.", "The remaining notes are on the crystal's structure and ground state.", "The crystal's relaxation began in space group P2/m with 6 atoms in the primitive cell, and ended within 0.03 Å of the higher symmetry of space group Cmmm.", "The magnetic order is undecided, since the lowest states are too close to rank with confidence.", "Spin–orbit coupling takes the ground state's largest spin moment from 0.21 to 0.12 μB."]}, "run_times": {"this_calculation": ["r²SCAN single point with force-theorem magnetic anisotropy, stopped by an error (12 atoms, 360 k-points, spin-polarised): 54 s on 16 vCPUs (Intel Xeon)."]}}